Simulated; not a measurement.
{"formula": "La2Ni3RhGa4", "space_group": "P-4m2", "property": "plasma frequency and Fermi velocity", "method": {"name": "r²SCAN", "program": "The DFT code and BoltzTraP2 26.3.1", "known_error": "In our tests on 28 metals, its plasma frequencies missed the measured ones by 13% in the median and were mostly too high, most of all in the magnets Fe and FeSn, at 1.7 and 2.6 times the measured."}, "notes": ["BoltzTraP2 interpolated the bands from 300 irreducible k-points. The sums over the Fermi surface are at 300 K, without spin–orbit coupling. The plasma frequency is Drude's, unscreened. All electrons are taken to have one mean free path λ, which isn't calculated. Correlations that make electrons heavier are left out."], "structure": {"cell": {"a": 4.206, "c": 9.955}, "sites": [["La", "2g", 0, 0.5, 0.2512], ["Ni", "1a", 0, 0, 0], ["Ni", "2g", 0, 0.5, 0.6268], ["Rh", "1b", 0.5, 0.5, 0], ["Ga", "1c", 0.5, 0.5, 0.5], ["Ga", "1d", 0, 0, 0.5], ["Ga", "2g", 0, 0.5, 0.8712]], "relaxed_in": "r²SCAN", "starting_structure": "a calculated one from the Alexandria database"}, "values": {"plasma_frequency_eV": 3.86, "rms_fermi_velocity_1e5_m_per_s": 4.09, "resistivity_times_mean_free_path_1e-16_ohm_m2": 14.2, "lowest_plasma_frequency_eV": 2.62, "highest_plasma_frequency_eV": 4.35, "resistivity_times_mean_free_path_along_best_axis_1e-16_ohm_m2": 11.1, "resistivity_times_mean_free_path_along_worst_axis_1e-16_ohm_m2": 32.2}, "ground_state": {"method": "r²SCAN", "program": "dft", "energy_above_hull_meV_per_atom": 13, "magnetic_order": "none"}, "notes_on_the_results": {"notes": ["The plasma frequency is 4.35 eV in the ab plane and 2.62 along c, with a root mean square of 3.86. On their own k-mesh, these sums have 0.60 states per eV and atom at the Fermi level.", "The resistivity times λ is 11.1 × 10⁻¹⁶ Ω m² in the ab plane and 32.2 along c, with a harmonic mean of 14.2."]}, "run_times": {"this_property": ["r²SCAN single point with band energies (10 atoms, 256 k-points, bands at 56 k-points): 25 s on 4 vCPUs (AMD EPYC).", "r²SCAN single point with band energies, 4 runs (10 atoms, 256 k-points): from 14 s (bands at 126 k-points) to 27 s (bands at 320 k-points) on 16 vCPUs (AMD EPYC), summing to 85 s.", "BoltzTraP2, band interpolation and Boltzmann transport, 3 runs (10 atoms, 10 bands): from 3 s (56 irreducible k-points) to 4 s (300 irreducible k-points) on 4 vCPUs (Intel Xeon), summing to 11 s.", "Together these used 25 vCPU-minutes."]}}